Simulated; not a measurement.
{"series": "A free film of a compound in the phase non-polar orthorhombic (Pbcn) with (011) faces, 3 layers of cations thick, at its crystal's own lattice, bare", "what_changes": "the compound", "about": "These values are gathered from the members' own records, and the series may have further members that aren't given here. A pair of members is compared in the methods that have both. The methods disagree on it if two put it in opposite orders, each by more than any stated margin, and it's otherwise too close to tell if one is within that margin. Signs are counted likewise. A percentage is null where the mean size is within the margin. Agreement between methods doesn't show that they're right.", "quantities": [{"quantity": "the mean surface energy of its two faces, in J/m²", "methods_and_checks": ["Single points, in VASP unless another code is named, on r²SCAN+rVV10 structures that the learned potential PET-MAD searched, at 0 K with static nuclei. One-shot HSE06 is HSE06's energy and levels on r²SCAN+rVV10's orbitals, without self-consistency. r²SCAN+rVV10's bare surface energies, as means over Wulff shapes, against 17 measured on oxides, nearly all by calorimetry on powders: 28% off on average (our mark is 25%), and 7 are too large in size; the changes between them are 79% off (mark 50%), and 37 of 49 go the right way. This missed our marks. The measurements disagree too: monoclinic ZrO2 has 3.45 J/m² by its heat of solution (Radha et al., 2009), and 1.93 by that of adsorbing water (Drazin and Castro, 2015). r²SCAN+rVV10's shifts of the outer atoms, against 18 from diffraction on TiO2, Al2O3, MgO and ZnO: 64% off on average (our mark is 40%), and 12 are too large in size; 16 of 18 have the right sign. This missed our marks. A search with twice the effort, from another seed, found a lower form, by over 0.02 J/m², in 0 of 40 bare films that keep their phase. The largest gain was 0.00 J/m², or 0% of their mean surface energy. The records give the forms so found, but a film with no such start may have missed as much."], "members": [{"member": "HfO2", "note": "A film that we count as having left this phase is 0.40 J/m² lower in r²SCAN+rVV10. Any faces with which it leaves its phase are passed over, so its faces needn't be those that it has at other thicknesses.", "r²SCAN+rVV10": 2.222, "r²SCAN": 2.002, "PBEsol": 1.838, "LDA": 2.064, "one-shot HSE06": 1.848, "HSE06": 1.84}, {"member": "ZrO2", "note": "It has left its phase, as it was cut. ZrO2's free Pbcn crystal isn't quite a minimum in r²SCAN+rVV10. "}, {"member": "Hf0.5Zr0.5O2", "note": "A film that we count as having left this phase is 0.37 J/m² lower in r²SCAN+rVV10. Any faces with which it leaves its phase are passed over, so its faces needn't be those that it has at other thicknesses.", "r²SCAN+rVV10": 2.08, "r²SCAN": 1.866, "PBEsol": 1.719, "LDA": 1.953, "one-shot HSE06": 1.733, "HSE06": 1.728}], "agreement": {"margin": 0.02, "all methods": {"on_each_member's_sign": {"agree": 2, "disagree": 0}, "on_each_pair's_order": {"agree": 1, "disagree": 0}}, "r²SCAN against r²SCAN+rVV10": {"on_each_member's_sign": {"agree": 2, "disagree": 0}, "on_each_pair's_order": {"agree": 1, "disagree": 0}, "mean_difference": -0.217, "mean_absolute_difference_as_percent_of_the_mean_size": 10.1, "mean_absolute_difference_in_changes_between_members_as_percent_of_their_mean_size": 4.2}, "PBEsol against r²SCAN+rVV10": {"on_each_member's_sign": {"agree": 2, "disagree": 0}, "on_each_pair's_order": {"agree": 1, "disagree": 0}, "mean_difference": -0.372, "mean_absolute_difference_as_percent_of_the_mean_size": 17.3, "mean_absolute_difference_in_changes_between_members_as_percent_of_their_mean_size": 16.2}, "LDA against r²SCAN+rVV10": {"on_each_member's_sign": {"agree": 2, "disagree": 0}, "on_each_pair's_order": {"agree": 1, "disagree": 0}, "mean_difference": -0.142, "mean_absolute_difference_as_percent_of_the_mean_size": 6.6, "mean_absolute_difference_in_changes_between_members_as_percent_of_their_mean_size": 21.8}, "one-shot HSE06 against r²SCAN+rVV10": {"on_each_member's_sign": {"agree": 2, "disagree": 0}, "on_each_pair's_order": {"agree": 1, "disagree": 0}, "mean_difference": -0.36, "mean_absolute_difference_as_percent_of_the_mean_size": 16.8, "mean_absolute_difference_in_changes_between_members_as_percent_of_their_mean_size": 19.0}, "HSE06 against r²SCAN+rVV10": {"on_each_member's_sign": {"agree": 2, "disagree": 0}, "on_each_pair's_order": {"agree": 1, "disagree": 0}, "mean_difference": -0.367, "mean_absolute_difference_as_percent_of_the_mean_size": 17.1, "mean_absolute_difference_in_changes_between_members_as_percent_of_their_mean_size": 21.1}}}, {"quantity": "the film's energy over the compound's usual crystal, in meV per cation", "methods_and_checks": ["Single points, in VASP unless another code is named, on r²SCAN+rVV10 structures that the learned potential PET-MAD searched, at 0 K with static nuclei. One-shot HSE06 is HSE06's energy and levels on r²SCAN+rVV10's orbitals, without self-consistency. r²SCAN+rVV10's bare surface energies, as means over Wulff shapes, against 17 measured on oxides, nearly all by calorimetry on powders: 28% off on average (our mark is 25%), and 7 are too large in size; the changes between them are 79% off (mark 50%), and 37 of 49 go the right way. This missed our marks. The measurements disagree too: monoclinic ZrO2 has 3.45 J/m² by its heat of solution (Radha et al., 2009), and 1.93 by that of adsorbing water (Drazin and Castro, 2015). r²SCAN+rVV10's shifts of the outer atoms, against 18 from diffraction on TiO2, Al2O3, MgO and ZnO: 64% off on average (our mark is 40%), and 12 are too large in size; 16 of 18 have the right sign. This missed our marks. A search with twice the effort, from another seed, found a lower form, by over 0.02 J/m², in 0 of 40 bare films that keep their phase. The largest gain was 0.00 J/m², or 0% of their mean surface energy. The records give the forms so found, but a film with no such start may have missed as much."], "members": [{"member": "HfO2", "note": "A film that we count as having left this phase is 0.40 J/m² lower in r²SCAN+rVV10. Any faces with which it leaves its phase are passed over, so its faces needn't be those that it has at other thicknesses.", "r²SCAN+rVV10": 1870.3, "r²SCAN": 1669.1, "PBEsol": 1580.4, "LDA": 1809.7, "one-shot HSE06": 1520.6, "HSE06": 1514.5}, {"member": "ZrO2", "note": "It has left its phase, as it was cut. ZrO2's free Pbcn crystal isn't quite a minimum in r²SCAN+rVV10. ", "r²SCAN+rVV10": 1438.7, "r²SCAN": 1263.1, "PBEsol": 1189.8, "LDA": 1394.1, "one-shot HSE06": 1141.0, "HSE06": 1142.7}, {"member": "Hf0.5Zr0.5O2", "note": "A film that we count as having left this phase is 0.37 J/m² lower in r²SCAN+rVV10. Any faces with which it leaves its phase are passed over, so its faces needn't be those that it has at other thicknesses.", "r²SCAN+rVV10": 1784.8, "r²SCAN": 1590.0, "PBEsol": 1512.4, "LDA": 1746.6, "one-shot HSE06": 1459.2, "HSE06": 1457.0}], "agreement": {"margin": 3.0, "all methods": {"on_each_member's_sign": {"agree": 3, "disagree": 0}, "on_each_pair's_order": {"agree": 3, "disagree": 0}}, "r²SCAN against r²SCAN+rVV10": {"on_each_member's_sign": {"agree": 3, "disagree": 0}, "on_each_pair's_order": {"agree": 3, "disagree": 0}, "mean_difference": -191.0, "mean_absolute_difference_as_percent_of_the_mean_size": 11.2, "mean_absolute_difference_in_changes_between_members_as_percent_of_their_mean_size": 5.9}, "PBEsol against r²SCAN+rVV10": {"on_each_member's_sign": {"agree": 3, "disagree": 0}, "on_each_pair's_order": {"agree": 3, "disagree": 0}, "mean_difference": -270.0, "mean_absolute_difference_as_percent_of_the_mean_size": 15.9, "mean_absolute_difference_in_changes_between_members_as_percent_of_their_mean_size": 9.5}, "LDA against r²SCAN+rVV10": {"on_each_member's_sign": {"agree": 3, "disagree": 0}, "on_each_pair's_order": {"agree": 3, "disagree": 0}, "mean_difference": -47.8, "mean_absolute_difference_as_percent_of_the_mean_size": 2.8, "mean_absolute_difference_in_changes_between_members_as_percent_of_their_mean_size": 5.2}, "one-shot HSE06 against r²SCAN+rVV10": {"on_each_member's_sign": {"agree": 3, "disagree": 0}, "on_each_pair's_order": {"agree": 3, "disagree": 0}, "mean_difference": -324.0, "mean_absolute_difference_as_percent_of_the_mean_size": 19.1, "mean_absolute_difference_in_changes_between_members_as_percent_of_their_mean_size": 12.0}, "HSE06 against r²SCAN+rVV10": {"on_each_member's_sign": {"agree": 3, "disagree": 0}, "on_each_pair's_order": {"agree": 3, "disagree": 0}, "mean_difference": -327.0, "mean_absolute_difference_as_percent_of_the_mean_size": 19.2, "mean_absolute_difference_in_changes_between_members_as_percent_of_their_mean_size": 13.9}}}, {"quantity": "the film's gap, in eV", "methods_and_checks": ["Single points, in VASP unless another code is named, on r²SCAN+rVV10 structures that the learned potential PET-MAD searched, at 0 K with static nuclei. One-shot HSE06 is HSE06's energy and levels on r²SCAN+rVV10's orbitals, without self-consistency. The crystals' ionisation energies in HSE06, one-shot or self-consistent, against 9 from photoemission on oxides and GaN: 7% off on average (our mark is 10%), and 3 are too large in size; the changes between them are 71% off (mark 50%), and 24 of 27 go the right way. This missed our marks. A search with twice the effort, from another seed, found a lower form, by over 0.02 J/m², in 0 of 40 bare films that keep their phase. The largest gain was 0.00 J/m², or 0% of their mean surface energy. The records give the forms so found, but a film with no such start may have missed as much. One-shot gaps are wider than self-consistent ones by 10% in TiO2, 32% in CeO2, and within 5% of them in our other compounds that had both."], "members": [{"member": "HfO2", "note": "A film that we count as having left this phase is 0.40 J/m² lower in r²SCAN+rVV10. Any faces with which it leaves its phase are passed over, so its faces needn't be those that it has at other thicknesses.", "r²SCAN+rVV10": 3.68, "one-shot HSE06": 4.74, "HSE06": 4.63}, {"member": "ZrO2", "note": "It has left its phase, as it was cut. ZrO2's free Pbcn crystal isn't quite a minimum in r²SCAN+rVV10. ", "r²SCAN+rVV10": 4.2, "one-shot HSE06": 5.38, "HSE06": 5.29}, {"member": "Hf0.5Zr0.5O2", "note": "A film that we count as having left this phase is 0.37 J/m² lower in r²SCAN+rVV10. Any faces with which it leaves its phase are passed over, so its faces needn't be those that it has at other thicknesses.", "r²SCAN+rVV10": 3.9, "one-shot HSE06": 4.95, "HSE06": 4.83}], "agreement": {"margin": 0.05, "all methods": {"on_each_member's_sign": {"agree": 3, "disagree": 0}, "on_each_pair's_order": {"agree": 3, "disagree": 0}}, "one-shot HSE06 against r²SCAN+rVV10": {"on_each_member's_sign": {"agree": 3, "disagree": 0}, "on_each_pair's_order": {"agree": 3, "disagree": 0}, "mean_difference": 1.1, "mean_absolute_difference_as_percent_of_the_mean_size": 27.9, "mean_absolute_difference_in_changes_between_members_as_percent_of_their_mean_size": 25.0}, "HSE06 against r²SCAN+rVV10": {"on_each_member's_sign": {"agree": 3, "disagree": 0}, "on_each_pair's_order": {"agree": 3, "disagree": 0}, "mean_difference": 0.99, "mean_absolute_difference_as_percent_of_the_mean_size": 25.2, "mean_absolute_difference_in_changes_between_members_as_percent_of_their_mean_size": 30.8}}}, {"quantity": "the crystal's ionisation energy through the film's faces, as their mean, in eV", "methods_and_checks": ["Single points, in VASP unless another code is named, on r²SCAN+rVV10 structures that the learned potential PET-MAD searched, at 0 K with static nuclei. One-shot HSE06 is HSE06's energy and levels on r²SCAN+rVV10's orbitals, without self-consistency. The crystals' ionisation energies in HSE06, one-shot or self-consistent, against 9 from photoemission on oxides and GaN: 7% off on average (our mark is 10%), and 3 are too large in size; the changes between them are 71% off (mark 50%), and 24 of 27 go the right way. This missed our marks. A search with twice the effort, from another seed, found a lower form, by over 0.02 J/m², in 0 of 40 bare films that keep their phase. The largest gain was 0.00 J/m², or 0% of their mean surface energy. The records give the forms so found, but a film with no such start may have missed as much. One-shot gaps are wider than self-consistent ones by 10% in TiO2, 32% in CeO2, and within 5% of them in our other compounds that had both."], "members": [{"member": "HfO2", "note": "A film that we count as having left this phase is 0.40 J/m² lower in r²SCAN+rVV10. Any faces with which it leaves its phase are passed over, so its faces needn't be those that it has at other thicknesses.", "r²SCAN+rVV10": 7.08, "one-shot HSE06": 7.82, "HSE06": 7.79}, {"member": "ZrO2", "note": "It has left its phase, as it was cut. ZrO2's free Pbcn crystal isn't quite a minimum in r²SCAN+rVV10. "}, {"member": "Hf0.5Zr0.5O2", "note": "A film that we count as having left this phase is 0.37 J/m² lower in r²SCAN+rVV10. Any faces with which it leaves its phase are passed over, so its faces needn't be those that it has at other thicknesses.", "r²SCAN+rVV10": 6.91, "one-shot HSE06": 7.67, "HSE06": 7.64}], "agreement": {"margin": 0.05, "all methods": {"on_each_member's_sign": {"agree": 2, "disagree": 0}, "on_each_pair's_order": {"agree": 1, "disagree": 0}}, "one-shot HSE06 against r²SCAN+rVV10": {"on_each_member's_sign": {"agree": 2, "disagree": 0}, "on_each_pair's_order": {"agree": 1, "disagree": 0}, "mean_difference": 0.75, "mean_absolute_difference_as_percent_of_the_mean_size": 10.7, "mean_absolute_difference_in_changes_between_members_as_percent_of_their_mean_size": 11.8}, "HSE06 against r²SCAN+rVV10": {"on_each_member's_sign": {"agree": 2, "disagree": 0}, "on_each_pair's_order": {"agree": 1, "disagree": 0}, "mean_difference": 0.72, "mean_absolute_difference_as_percent_of_the_mean_size": 10.3, "mean_absolute_difference_in_changes_between_members_as_percent_of_their_mean_size": 11.8}}}, {"quantity": "the mean surface stress, in N/m", "methods_and_checks": ["Single points, in VASP unless another code is named, on r²SCAN+rVV10 structures that the learned potential PET-MAD searched, at 0 K with static nuclei. One-shot HSE06 is HSE06's energy and levels on r²SCAN+rVV10's orbitals, without self-consistency. It hasn't been checked against measurements. A search with twice the effort, from another seed, found a lower form, by over 0.02 J/m², in 0 of 40 bare films that keep their phase. The largest gain was 0.00 J/m², or 0% of their mean surface energy. The records give the forms so found, but a film with no such start may have missed as much."], "members": [{"member": "HfO2", "note": "A film that we count as having left this phase is 0.40 J/m² lower in r²SCAN+rVV10. Any faces with which it leaves its phase are passed over, so its faces needn't be those that it has at other thicknesses.", "r²SCAN+rVV10": 0.08}, {"member": "ZrO2", "note": "It has left its phase, as it was cut. ZrO2's free Pbcn crystal isn't quite a minimum in r²SCAN+rVV10. "}, {"member": "Hf0.5Zr0.5O2", "note": "A film that we count as having left this phase is 0.37 J/m² lower in r²SCAN+rVV10. Any faces with which it leaves its phase are passed over, so its faces needn't be those that it has at other thicknesses.", "r²SCAN+rVV10": 0.06}]}]}